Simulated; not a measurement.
{"formula": "HfZrMoPt", "space_group": "F-43m", "property": "Bader charges", "method": {"name": "r²SCAN, with Bader's analysis of the density", "program": "our DFT code", "known_error": "In our tests on over 100 crystals, our DFT code's and VASP's mean charges of an element differed by 0.01 e in the median, and by about 0.3 e at most, in perchlorates, where our DFT code's match a calculation with all the electrons."}, "notes": ["A Bader charge is not an oxidation state: in a salt it's usually smaller, and in an alloy it also counts how the atoms share the space.", "Our own script averages the atoms' charges, and gives any maximum of the density on a bond between two like atoms of a non-metal or metalloid to those atoms.", "Electrons between the atoms, as in an electride, count as an atom's unless the density has a maximum there.", "The values leave out spin–orbit coupling."], "structure": {"cell": {"a": 6.609}, "sites": [["Hf", "4a", 0, 0, 0], ["Zr", "4b", 0.5, 0.5, 0.5], ["Mo", "4c", 0.25, 0.25, 0.25], ["Pt", "4d", 0.75, 0.75, 0.75]], "relaxed_in": "r²SCAN", "starting_structure": "a calculated one from the Alexandria database"}, "values": {"mean_charges_e": {"Hf": 1.46, "Zr": 1.5, "Mo": -0.86, "Pt": -2.1}, "mean_basin_volumes_Å3": {"Hf": 13.7, "Zr": 13.3, "Mo": 20.6, "Pt": 24.5}}, "ground_state": {"method": "r²SCAN", "program": "our DFT code", "energy_above_hull_meV_per_atom": 51, "magnetic_order": "none"}, "run_times": {"this_property": ["Our DFT code, r²SCAN single point with Bader charges (4 atoms, 14×14×14 k-mesh): 22 s on 4 vCPUs (Intel Xeon)."]}}